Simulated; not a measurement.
{"formula": "Ba3Er2P4S16", "space_group": "Pbcn", "property": "relaxed structure and ground state", "method": {"name": "r²SCAN+D4", "program": "our DFT code", "in_general": "The crystal is relaxed with density functional theory in our DFT code, a plane-wave PAW code, using r²SCAN+D4, with spin. That is r²SCAN, a meta-GGA functional, with the D4 correction for dispersion forces. DFT starts from a learned potential's guess (PET-MAD or PET-OMat) where that lies near the starting structure, and from the starting structure too where the guess goes far. A few collinear magnetic orders are tried wherever a moment survives, and the relaxation keeps the starting symmetry unless such an order lowers it. All this is at 0 K, for perfectly ordered crystals, without zero-point energy, spin–orbit coupling or a Hubbard U. D4 adds an attraction between pairs of atoms, whose strength goes by their elements, their numbers of neighbours and their estimated charges, and a term for triples. For many elements the pairs' strength can change abruptly with the number of neighbours, which put steps of up to 40 meV per atom in the energies of their measured crystals as we scaled the cells. Such steps turned up with Be, Na, Mg, K, Ca, Cr, Mn, Fe, Co, Ni, Rb, Sr, Tc, Ru, Pd, In, Sn, Cs, Ba, Eu, Re, Os, Tl and Pb, though seldom with some of them. Smaller ones, of up to about 7 meV per atom, also turned up with some of the other elements, most often Mo and W.", "caveats": ["Holding 4f in the core leaves false steps in formation energy. Beyond La's own error against measurement, our sesquioxides in plain r²SCAN are bound too weakly by 0.4 eV for each Pr, 0.25 for Nd and 0.1 for Sm, and too strongly by up to 0.1 for Tb to Er and 0.2 for Tm.", "The steps are smaller in alloys. The energy above competing phases mostly cancels these steps. A frozen 4f shell overstates the lanthanides' contraction. In our r²SCAN tests against measured cells, insulators' volumes were typically 2% too large with Pr or Nd and 1 to 2% too small with Dy to Tm, against 0.5% too large with Y, La or Lu.", "Our PAW files hold the 4f electrons of Er in the core, as those of a trivalent ion, so its 4f moments and levels are left out unless a method treats that shell by name."]}, "notes": ["Er is calculated as trivalent, with its 4f electrons held in the core, so their moment and levels are left out. Its PAW file is pslibrary's, regenerated by Quantum ESPRESSO 7.5's atomic code with an added f projector that was set by agreement with VASP.", "Holding 4f in the core leaves false steps in formation energy. Beyond La's own error against measurement, our sesquioxides in plain r²SCAN are bound too weakly by 0.4 eV for each Pr, 0.25 for Nd and 0.1 for Sm, and too strongly by up to 0.1 for Tb to Er and 0.2 for Tm. Gd's and Lu's, with 4f in the valence, are 0.15 and 0.2 too weak on that scale. The steps are smaller in alloys. The energy above competing phases mostly cancels these steps. A frozen 4f shell overstates the lanthanides' contraction. In our r²SCAN tests against measured cells, insulators' volumes were typically 2% too large with Pr or Nd and 1 to 2% too small with Dy to Tm, against 0.5% too large with Y, La or Lu.", "The dispersion term of r²SCAN+D4 can change abruptly with an atom's number of neighbours. As we scaled measured crystals' cells, this put steps of up to 10 meV per atom in the energies of some with Ba. We didn't check this crystal or its elements' references for such a step. One could make its cell and energy wrong."], "structure": {"cell": {"a": 19.112, "b": 10.247, "c": 12.583}, "sites": [["Ba", "4c", 0, 0.1181, 0.25], ["Ba", "8d", 0.2273, 0.212, 0.6112], ["Er", "8d", 0.0733, 0.3716, 0.8876], ["P", "8d", 0.1024, 0.495, 0.1399], ["P", "8d", 0.1309, 0.0619, 0.9521], ["S", "8d", 0.0155, 0.3875, 0.0985], ["S", "8d", 0.0315, 0.1204, 0.9155], ["S", "8d", 0.0683, 0.3195, 0.6704], ["S", "8d", 0.1468, 0.0692, 0.1142], ["S", "8d", 0.1498, 0.1176, 0.3947], ["S", "8d", 0.1519, 0.4335, 0.2706], ["S", "8d", 0.1675, 0.4955, 0.5134], ["S", "8d", 0.1916, 0.2088, 0.8861]], "relaxed_in": "r²SCAN+D4", "starting_structure": "a measured one from the Crystallography Open Database", "before_relaxation": {"space_group": "Pbcn", "cell": {"a": 19.078, "b": 10.241, "c": 12.568}, "sites": [["Ba", "4c", 0, 0.1194, 0.25], ["Ba", "8d", 0.2274, 0.2111, 0.6118], ["Er", "8d", 0.0734, 0.3715, 0.8872], ["P", "8d", 0.1023, 0.4947, 0.1401], ["P", "8d", 0.1311, 0.062, 0.9516], ["S", "8d", 0.0155, 0.3874, 0.0987], ["S", "8d", 0.0315, 0.1196, 0.9151], ["S", "8d", 0.0689, 0.3196, 0.6696], ["S", "8d", 0.1469, 0.0697, 0.1135], ["S", "8d", 0.15, 0.1176, 0.3943], ["S", "8d", 0.1518, 0.4326, 0.2702], ["S", "8d", 0.1676, 0.4948, 0.5137], ["S", "8d", 0.192, 0.2083, 0.8853]]}}, "values": {"volume_Å3_per_atom": 24.64, "density_g_per_cm3": 3.73, "band_gap_eV": 2.73, "least_direct_gap_eV": 2.74, "magnetic_order_without_4f_moments": "none"}, "measured": ["The calculation began from the structure of COD 4000671 (Klawitter et al., Chemistry of Materials, 2005, doi:10.1021/cm051860n)."], "notes_on_the_results": {"notes": ["Relaxed Ba₃Er₂P₄S₁₆: space group Pbcn, 100 atoms in the primitive cell, 24.64 Å³ per atom, 3.73 g/cm³", "Neighbours: Ba1 has 8 S at 3.27 to 3.39 Å [distorted BaS₈ cube]. Ba2 has 9 S at 3.24 to 3.53 Å. Er has 8 S at 2.72 to 3.00 Å. P1 and P2 have 4 S at 2.00 to 2.08 Å. S1 and S3 have 1 P at 2.05 to 2.06 Å, 2 Er at 2.79 to 3.00 Å and 1 Ba at 3.32 to 3.37 Å. S2 and S6 have 1 P at 2.00 to 2.04 Å, 1 Er at 2.72 to 2.90 Å and 1 Ba at 3.27 to 3.40 Å. S4 has 1 P at 2.06 Å and 3 Ba (1 at 3.27, 1 at 3.29 and 1 at 3.32 Å). S5 has 1 P at 2.01 Å and 2 Ba at 3.25 and 3.39 Å. S7 and S8 have 1 P at 2.02 to 2.08 Å, 1 Er at 2.76 to 2.81 Å and 2 Ba at 3.24 to 3.53 Å. The shortest Ba–P distance is 3.85 Å.", "Formation energy: −1.392 eV per atom, from bcc Ba (space group Im-3m), hcp Er (space group P6_3/mmc; taken without spin, though weak 5d moments would lower it by about 20 meV per atom), black P (space group Cmce; measured enthalpies usually start from red P or else from white P, which lies higher) and orthorhombic S₈ (space group Fddd).", "Magnetism: no moments survive from a start with parallel spins. Er's 4f moment is left out, since its 4f electrons are held in the core.", "Band gap (r²SCAN+D4): 2.73 eV, indirect, from Γ to a point near k = (0.03, 0.27, 0.27). At their nearest, the two edges' k-points lie 0.21 Å⁻¹ apart. The least direct gap is 2.74 eV, at a point near k = (0, 0, 0.17). Here k is in the reciprocal axes of the conventional cell."]}, "run_times": {"this_calculation": ["The learned potential PET-OMat, first guess at the structure, which DFT may not use (100 atoms): 16 s on 4 vCPUs (AMD EPYC).", "Our DFT code, r²SCAN+D4 single point, 2 runs (100 atoms): 4.2 min (18 k-points) and 9.1 min (4 k-points, spin-polarised) on 16 vCPUs (Intel Xeon).", "Our DFT code, r²SCAN+D4 relaxation (100 atoms, 4 k-points, 6 steps): 52 s on 16 vCPUs (Intel Xeon).", "Our DFT code, r²SCAN+D4 single point with band energies, 3 runs (100 atoms, 4 k-points): from 75 s (bands at 20 k-points) to 2.4 min (bands at 36 k-points) on 16 vCPUs, summing to 4.9 min.", "Together these used 5.1 vCPU-hours."]}}